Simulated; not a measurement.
{"property": "hyperfine couplings of a paramagnetic defect, as ESR and ENDOR would see them", "host": "wurtzite AlN", "formula": "AlN", "defect": "S on a site of N next to a vacancy of N", "symbol": "S_N–v_N", "charge": 1, "spin_S": "1/2", "method": "Every coupling is calculated by DFT, and not measured, in the plane-wave PAW program VASP 6.6.1 (a patched build), with the tensors as in Szász, Hornos, Marsman and Gali (Phys. Rev. B 88, 075202). Each is under its method's name: the screened hybrid HSE06; DD-PBE0, an unscreened hybrid with a share of 1/ε∞ = 0.236 of exact exchange (with ε∞ from r²SCAN in our DFT code); the meta-GGA r²SCAN; or the GGA PBEsol. With less exact exchange a trapped carrier tends to spread further. The cell has 160 sites, on r²SCAN's lattice from our DFT code, with the Γ point alone, a cutoff of 400 eV and the PAW files Al_GW, N and S_GW. The starting structure and the spin came from an earlier search over sites, shapes and spins, in r²SCAN and HSE06 in our DFT code. HSE06 relaxed it at that spin, aiming at forces under 0.05 eV/Å. Each method was then made self-consistent at that one structure and spin, from HSE06's orbitals. To show the one k-point's error, which is probably smaller in the hybrids, PBEsol was also run on a 2×2×2 Monkhorst–Pack mesh. The contact term includes VASP's perturbative term for the core's polarisation at N, which VASP finds with a GGA's potential in every method. It leaves out the frozen core's polarisation at Al and S. The calculation is scalar-relativistic, with no spin–orbit coupling, and so has no g shift and no orbital term. It has no vibrations either. Nuclear spins, moments and abundances are from EasySpin's table, after Stone (IAEA INDC(NDS)-0658 and 0650).", "lab_check": "For nuclei other than transition-metal guests' own, the method passed its check against 73 measured couplings of 45 centres: HSE06's median error in a coupling's size was 7%, with 65 within 30%. DD-PBE0's was 7%, r²SCAN's 10% and PBEsol's 19%. HSE06's median error in 16 measured quadrupole couplings' sizes was 8%, and 58 of 71 centres had the point group of their source's model. Signs weren't checked, and many of the measured values were read from abstracts or from others' tables. Another 8 measured centres have no finished calculation.", "known_error": "In tests in HSE06 on a few centres, the largest coupling of the atom with the most spin changed by up to 7% in a cell twice as large (5 centres, in SiC, AlN, Si₃N₄ and HfO₂), by up to 3% with a higher cutoff and finer grids (9 centres), and by under 1% when relaxed further (10). In the first two of those tests, weaker couplings changed by up to 11% and 6%. All of those were at the Γ point. For five more centres in smaller cells of InGaZnO₄, In₂O₃ and ZnO, three of them at a mean-value point, the higher cutoff and finer grids changed none by over 4%. In narrower gaps the spin reaches further, and the errors are larger: for Se⁺ in Si, in PBEsol, 512 sites on a mesh changed the nearest Si's coupling by about 20%, and a weaker one by over a factor of two. Each PAW file was tested on a few small radicals or free ions, against all-electron X2C in PySCF in the same functional, with the coupling's operator by our own code. Each isotope below has VASP's error in a for the worst test with s-like spin, and for the worst with pure p or d spin, whose a comes from polarisation alone, where there was such a test. Those errors are percentages of the all-electron HSE06 value, and a positive one lies on the side away from zero. With p or d spin, much of r²SCAN's and PBEsol's difference from HSE06 in a is this error in the core's treatment, so b and the atoms' spins compare the functionals more fairly. The field gradients weren't tested in that way. Quadrupole couplings of B, Zn, Ga, Ge and In may be somewhat off. Searching 61 defects again, with three times the random moves, found a lower state at 7 of their 183 stable charges (4%).", "definitions": "Couplings are for H = S·A·I, with the state's whole spin S, and include the sign of the isotope's magnetic moment. The isotropic part a is the contact term. The axial part b is half of the dipolar principal value of largest size, so an axial tensor has a + 2b along its axis and a − b across it. At g = 2, 28.0 MHz splits a line by 1 mT. Vzz is the electric field gradient's principal value of largest size, and η is |Vxx − Vyy|/|Vzz|. In the methods other than HSE06, b and Vzz are from the principal values whose axes lie nearest to HSE06's. An atom's spin is the net spin, in electrons, of all the space that is nearer to it than to any other atom, so a vacancy's is shared among its neighbours. The parts by angular momentum are those within its PAW sphere, which misses much of a diffuse orbital and can take in some of a neighbour's. Places are in Å from the defect's middle. They and the axes are in the Cartesian frame of the primitive cell below. A small v is a vacancy.", "notes": ["The quadrupole coupling of Al may be somewhat too small, through its PAW file."], "structure_in_HSE06": {"in_words": "One S lies on a 4-fold site of N, with 4 Al at 2.21 to 2.27 Å. A 4-fold site of N is empty, 2.99 Å from the S.", "atoms_as_element_x_y_z_spin": ["S 0.73 -1.30 -0.01 0.01", "Al -1.11 -0.22 0.74 0.21", "Al 0.85 2.20 0.54 0.15", "Al -2.36 2.14 0.67 0.14", "Al -0.67 1.32 -1.93 0.15", "Al 2.60 -0.36 0.70 0.00", "Al 0.81 -3.42 0.70 0.00", "Al 0.82 -1.38 -2.27 0.00"]}, "spin_on_all_atoms_by_element": {"HSE06": {"Al": 0.71, "N": 0.28, "S": 0.01}, "DD-PBE0": {"Al": 0.71, "N": 0.28, "S": 0.01}, "r²SCAN": {"Al": 0.71, "N": 0.29, "S": 0.01}, "PBEsol": {"Al": 0.7, "N": 0.29, "S": 0.01}, "PBEsol on the mesh": {"Al": 0.7, "N": 0.29, "S": 0.01}}, "isotopes": {"³³S": {"I": "3/2", "γ/2π_MHz/T": 3.272, "Q_barn": -0.0678, "natural_abundance_percent": 0.76, "tests_on_radicals": {"with s-like spin": {"all_electron_a_in_HSE06_MHz": 230, "VASP's_error_percent": {"HSE06": 1, "r²SCAN": -3, "PBEsol": 3}}, "with pure p spin": {"all_electron_a_in_HSE06_MHz": 34.3, "VASP's_error_percent": {"HSE06": -1, "r²SCAN": -18, "PBEsol": 18}}, "VASP's_error_in_b_in_HSE06_percent": 0}}, "²⁷Al": {"I": "5/2", "γ/2π_MHz/T": 11.103, "Q_barn": 0.1466, "natural_abundance_percent": 100.0, "tests_on_radicals": {"with s-like spin": {"all_electron_a_in_HSE06_MHz": 640, "VASP's_error_percent": {"HSE06": -1, "r²SCAN": -5, "PBEsol": 0}}, "with pure p spin": {"all_electron_a_in_HSE06_MHz": -118, "VASP's_error_percent": {"HSE06": 4, "r²SCAN": 11, "PBEsol": -4}}, "VASP's_error_in_b_in_HSE06_percent": 0}}, "¹⁴N": {"I": "1", "γ/2π_MHz/T": 3.078, "Q_barn": 0.02044, "natural_abundance_percent": 99.632, "tests_on_radicals": {"with s-like spin": {"all_electron_a_in_HSE06_MHz": 127, "VASP's_error_percent": {"HSE06": 2, "r²SCAN": 13, "PBEsol": 5}}, "with pure p spin": {"all_electron_a_in_HSE06_MHz": 26.2, "VASP's_error_percent": {"HSE06": 6, "r²SCAN": 67, "PBEsol": 22}}, "VASP's_error_in_b_in_HSE06_percent": 3}}}, "about_the_shells": "No symmetry was imposed on the runs. The approximate point group has those of the crystal's operations that keep the nearby atoms within 0.07 Å (0.2 Å in a flexible network, if its bonds match), and the main spins and their couplings within 15%, in HSE06 or on a mesh if one was run. Spins and tensors are averaged over it, since the supercell and its k-point often have less symmetry than the defect. Where they split like nuclei by more than that, the group found is too low. A shell is the nuclei of one element that lie about as far from the defect's middle and whose principal values match within about 5% of the largest, by symmetry or by chance. Its values are their mean, and its place, neighbours and axis are those of one of them. Only the defect's own atoms, those with the most spin and the most strongly coupled are given, and none that lies nearly as close to the defect's image in the next cell. The values are for one frozen structure, whose spin can be gathered on fewer atoms than ESR finds. A real centre that hops or tunnels between like distortions shows their average, and one on another of the host's sites may differ.", "approximate_point_group": "C1", "shells": [{"nucleus": "³³S", "count": 1, "role": "the defect's own", "place_Å": "0.73 -1.30 -0.01", "from_the_nearest_atom_with_the_most_spin_Å": 2.27, "neighbours": "4 Al at 2.21 to 2.27 Å", "spin_on_each_atom": {"HSE06": 0.006, "DD-PBE0": 0.006, "r²SCAN": 0.005, "PBEsol": 0.007, "PBEsol on the mesh": 0.008}, "spin_in_its_sphere_in_HSE06": {"p": -0.001, "d": 0.001}, "isotropic_a_MHz": {"HSE06": 2.04, "DD-PBE0": 2.12, "r²SCAN": 1.68, "PBEsol": 2.92, "PBEsol on the mesh": 2.8}, "axial_b_MHz": {"HSE06": 0.11, "DD-PBE0": 0.11, "r²SCAN": 0.16, "PBEsol": 0.13, "PBEsol on the mesh": 0.16}, "principal_values_in_HSE06_MHz": [2.27, 2.02, 1.84], "quadrupole_coupling_eQVzz/h_MHz": {"HSE06": -3.61, "DD-PBE0": -3.61, "r²SCAN": -3.63, "PBEsol": -3.66, "PBEsol on the mesh": -3.5}, "η_in_HSE06": 0.2}, {"nucleus": "²⁷Al", "count": 1, "role": "the one with the most spin in HSE06", "place_Å": "-1.11 -0.22 0.74", "neighbours": "2 N at 1.87 to 1.88 Å and 1 S at 2.27 Å", "spin_on_each_atom": {"HSE06": 0.206, "DD-PBE0": 0.206, "r²SCAN": 0.207, "PBEsol": 0.2, "PBEsol on the mesh": 0.198}, "spin_in_its_sphere_in_HSE06": {"s": 0.031, "p": 0.045, "d": 0.015}, "isotropic_a_MHz": {"HSE06": 286, "DD-PBE0": 287, "r²SCAN": 290, "PBEsol": 282, "PBEsol on the mesh": 278}, "axial_b_MHz": {"HSE06": 22.4, "DD-PBE0": 22.4, "r²SCAN": 23.4, "PBEsol": 19.7, "PBEsol on the mesh": 19.4}, "principal_values_in_HSE06_MHz": [331, 266, 262], "axis_of_b_in_HSE06": "-0.57 0.82 0.08", "quadrupole_coupling_eQVzz/h_MHz": {"HSE06": 10.1, "DD-PBE0": 10.1, "r²SCAN": 9.62, "PBEsol": 9.43, "PBEsol on the mesh": 9.38}, "η_in_HSE06": 0.36}, {"nucleus": "²⁷Al", "count": 1, "place_Å": "0.85 2.20 0.54", "from_the_nearest_atom_with_the_most_spin_Å": 3.11, "neighbours": "3 N at 1.87 to 1.91 Å", "spin_on_each_atom": {"HSE06": 0.146, "DD-PBE0": 0.145, "r²SCAN": 0.146, "PBEsol": 0.134, "PBEsol on the mesh": 0.14}, "spin_in_its_sphere_in_HSE06": {"s": 0.02, "p": 0.029, "d": 0.005}, "isotropic_a_MHz": {"HSE06": 188, "DD-PBE0": 188, "r²SCAN": 196, "PBEsol": 177, "PBEsol on the mesh": 194}, "axial_b_MHz": {"HSE06": 12.9, "DD-PBE0": 12.9, "r²SCAN": 13.2, "PBEsol": 11.5, "PBEsol on the mesh": 11.9}, "principal_values_in_HSE06_MHz": [214, 176, 175], "axis_of_b_in_HSE06": "0.66 0.44 0.61", "quadrupole_coupling_eQVzz/h_MHz": {"HSE06": 8.33, "DD-PBE0": 8.36, "r²SCAN": 7.73, "PBEsol": 8.35, "PBEsol on the mesh": 8.21}, "η_in_HSE06": 0.46}, {"nucleus": "²⁷Al", "count": 1, "place_Å": "-0.67 1.32 -1.93", "from_the_nearest_atom_with_the_most_spin_Å": 3.12, "neighbours": "3 N at 1.87 to 1.89 Å", "spin_on_each_atom": {"HSE06": 0.154, "DD-PBE0": 0.154, "r²SCAN": 0.155, "PBEsol": 0.147, "PBEsol on the mesh": 0.142}, "spin_in_its_sphere_in_HSE06": {"s": 0.017, "p": 0.031, "d": 0.006}, "isotropic_a_MHz": {"HSE06": 158, "DD-PBE0": 157, "r²SCAN": 169, "PBEsol": 156, "PBEsol on the mesh": 149}, "axial_b_MHz": {"HSE06": 13.5, "DD-PBE0": 13.4, "r²SCAN": 13.7, "PBEsol": 12.6, "PBEsol on the mesh": 12.0}, "principal_values_in_HSE06_MHz": [184, 145, 143], "axis_of_b_in_HSE06": "0.25 0.08 0.97", "quadrupole_coupling_eQVzz/h_MHz": {"HSE06": 11.0, "DD-PBE0": 11.0, "r²SCAN": 10.3, "PBEsol": 10.7, "PBEsol on the mesh": 10.8}, "η_in_HSE06": 0.4}, {"nucleus": "²⁷Al", "count": 1, "place_Å": "-2.36 2.14 0.67", "from_the_nearest_atom_with_the_most_spin_Å": 2.67, "neighbours": "3 N at 1.88 to 1.90 Å", "spin_on_each_atom": {"HSE06": 0.138, "DD-PBE0": 0.138, "r²SCAN": 0.135, "PBEsol": 0.134, "PBEsol on the mesh": 0.134}, "spin_in_its_sphere_in_HSE06": {"s": 0.013, "p": 0.03, "d": 0.013}, "isotropic_a_MHz": {"HSE06": 119, "DD-PBE0": 119, "r²SCAN": 119, "PBEsol": 119, "PBEsol on the mesh": 123}, "axial_b_MHz": {"HSE06": 15.0, "DD-PBE0": 15.0, "r²SCAN": 15.4, "PBEsol": 13.5, "PBEsol on the mesh": 13.6}, "principal_values_in_HSE06_MHz": [149, 104, 103], "axis_of_b_in_HSE06": "-0.52 0.85 -0.01", "quadrupole_coupling_eQVzz/h_MHz": {"HSE06": 9.55, "DD-PBE0": 9.57, "r²SCAN": 9.08, "PBEsol": 9.25, "PBEsol on the mesh": 9.16}, "η_in_HSE06": 0.2}, {"nucleus": "¹⁴N", "count": 1, "place_Å": "0.87 2.22 -2.52", "from_the_nearest_atom_with_the_most_spin_Å": 4.52, "neighbours": "4 Al at 1.87 to 1.89 Å", "spin_on_each_atom": {"HSE06": 0.05, "DD-PBE0": 0.05, "r²SCAN": 0.051, "PBEsol": 0.05, "PBEsol on the mesh": 0.048}, "spin_in_its_sphere_in_HSE06": {"s": 0.007, "p": 0.029}, "isotropic_a_MHz": {"HSE06": 19.0, "DD-PBE0": 18.9, "r²SCAN": 20.8, "PBEsol": 18.1, "PBEsol on the mesh": 18.7}, "core's_part_of_a_in_HSE06_MHz": -1.92, "axial_b_MHz": {"HSE06": 2.31, "DD-PBE0": 2.32, "r²SCAN": 2.42, "PBEsol": 2.24, "PBEsol on the mesh": 2.12}, "principal_values_in_HSE06_MHz": [23.6, 16.8, 16.6], "axis_of_b_in_HSE06": "-0.45 -0.32 0.84", "quadrupole_coupling_eQVzz/h_MHz": {"HSE06": 0.06, "DD-PBE0": 0.06, "r²SCAN": 0.08, "PBEsol": 0.08, "PBEsol on the mesh": 0.08}}, {"nucleus": "¹⁴N", "count": 2, "place_Å": "-3.90 1.30 0.00", "from_the_nearest_atom_with_the_most_spin_Å": 3.27, "neighbours": "4 Al at 1.87 to 1.89 Å", "spin_on_each_atom": {"HSE06": 0.045, "DD-PBE0": 0.045, "r²SCAN": 0.047, "PBEsol": 0.045, "PBEsol on the mesh": 0.044}, "spin_in_its_sphere_in_HSE06": {"s": 0.005, "p": 0.026}, "isotropic_a_MHz": {"HSE06": 15.5, "DD-PBE0": 15.5, "r²SCAN": 17.2, "PBEsol": 14.1, "PBEsol on the mesh": 14.9}, "core's_part_of_a_in_HSE06_MHz": -1.77, "axial_b_MHz": {"HSE06": 2.14, "DD-PBE0": 2.14, "r²SCAN": 2.25, "PBEsol": 2.04, "PBEsol on the mesh": 1.93}, "principal_values_in_HSE06_MHz": [19.7, 13.4, 13.3], "axis_of_b_in_HSE06": "0.94 -0.22 0.26", "quadrupole_coupling_eQVzz/h_MHz": {"HSE06": -0.17, "DD-PBE0": -0.17, "r²SCAN": -0.17, "PBEsol": -0.17, "PBEsol on the mesh": -0.17}, "η_in_HSE06": 0.11}, {"nucleus": "²⁷Al", "count": 1, "place_Å": "0.84 2.21 -4.42", "from_the_nearest_atom_with_the_most_spin_Å": 6.02, "neighbours": "4 N at 1.88 to 1.89 Å", "spin_on_each_atom": {"HSE06": 0.007, "DD-PBE0": 0.007, "r²SCAN": 0.007, "PBEsol": 0.008, "PBEsol on the mesh": 0.008}, "spin_in_its_sphere_in_HSE06": {"s": 0.002, "p": 0.003, "d": 0.001}, "isotropic_a_MHz": {"HSE06": 14.6, "DD-PBE0": 14.8, "r²SCAN": 16.2, "PBEsol": 16.1, "PBEsol on the mesh": 18.1}, "axial_b_MHz": {"HSE06": 1.39, "DD-PBE0": 1.39, "r²SCAN": 1.47, "PBEsol": 1.4, "PBEsol on the mesh": 1.44}, "principal_values_in_HSE06_MHz": [17.4, 13.4, 13.2], "axis_of_b_in_HSE06": "0.24 0.07 0.97", "quadrupole_coupling_eQVzz/h_MHz": {"HSE06": 2.3, "DD-PBE0": 2.3, "r²SCAN": 2.28, "PBEsol": 2.26, "PBEsol on the mesh": 2.2}, "η_in_HSE06": 0.4}], "agreement_between_methods": {"about": "Each is against HSE06. The overlap is 1 − Σ|s − s′|/Σ(|s| + |s′|) over all atoms, and is 1 where their spins are the same. The counts and the mean are over the shells above that have a principal value of 5 MHz or more in HSE06, and the mean is of the changes' sizes, in the principal value whose axis lies nearest to that of HSE06's largest. DD-PBE0 has nearly HSE06's share of exact exchange in this host, so their agreement is little test.", "DD-PBE0": {"overlap_of_the_atoms'_spins": 1.0, "shells_with_the_same_sign_of_a": "7 of 7", "same_strongest_shell": true, "mean_change_in_the_largest_principal_value_percent": 0}, "r²SCAN": {"overlap_of_the_atoms'_spins": 0.99, "shells_with_the_same_sign_of_a": "7 of 7", "same_strongest_shell": true, "mean_change_in_the_largest_principal_value_percent": 6}, "PBEsol": {"overlap_of_the_atoms'_spins": 0.97, "shells_with_the_same_sign_of_a": "7 of 7", "same_strongest_shell": true, "mean_change_in_the_largest_principal_value_percent": 5}}, "host_crystal": {"space_group": "P6_3mc", "primitive_cell_Å": ["3.1071 0.0000 0.0000", "-1.5536 2.6908 0.0000", "0.0000 0.0000 4.9789"], "supercell_matrix": [[-4, 0, 0], [1, -2, 2], [2, 5, 0]], "nearest_image_Å": 12.4}, "run_times": ["a rough start in PBEsol or PBEsol+U, an HSE06 relaxation, and the couplings in HSE06 and then in the three other methods, and in PBEsol on a mesh, in VASP (159 atoms): 2,627 s on 16 vCPUs (AMD EPYC)."]}